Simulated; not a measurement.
{"formula": "NaCoNbS3", "space_group": "P2_1/m", "property": "electric field gradients and quadrupole couplings", "method": {"name": "r²SCAN", "program": "dft", "known_error": "In our tests on 74 crystals, none a known magnet or with a U, 83 quadrupole couplings lay typically 10% from the measured ones, but small ones can be far off, and in four salts with nearly degenerate d orbitals Fe's Mössbauer splittings were mostly 1.6 to 3 times too large."}, "notes": ["The gradients are for atoms at rest. Vzz is the tensor's principal value of largest size. A coupling is the size of eQVzz/h, for the isotope's tabulated quadrupole moment Q (Stone, IAEA, INDC(NDS)-0833, 2021). A site's number counts its element's sites in the structure's order.", "The gradients are those of the magnetic state, whose order, uneven filling of the orbitals or slight distortion can give a site a gradient or an asymmetry that the structure's symmetry forbids. Where it makes a site's atoms differ, the largest is given. An NQR line leaves out the hyperfine field of that order, which would split it.", "The remaining notes are on the crystal's structure and ground state.", "r²SCAN can give a metal moments that are too large, or that the real one lacks, and can choose the wrong order.", "r²SCAN puts the magnetic metals Cr, Fe and Co too low in energy beside many of their compounds, so this crystal's energy above the hull may be too high."], "caution": "Some of these results are doubtful; see the notes after them.", "values": {"sites": {"Na": {"Vzz_1e21_V_per_m2": 0.62, "asymmetry": 0.36, "Vzz_axis": "at 88° to its shortest bond (to S)", "isotope": "23Na", "quadrupole_coupling_size_MHz": 1.56, "highest_NQR_line_MHz": 0.797}, "Co": {"Vzz_1e21_V_per_m2": 4.27, "asymmetry": 0.55, "isotope": "59Co", "quadrupole_coupling_size_MHz": 43.4, "highest_NQR_line_MHz": 8.99}, "Nb": {"Vzz_1e21_V_per_m2": -5.23, "asymmetry": 0.49, "isotope": "93Nb", "quadrupole_coupling_size_MHz": 40.5, "highest_NQR_line_MHz": 6.62}, "S1": {"Vzz_1e21_V_per_m2": 4.02, "asymmetry": 0.55, "isotope": "33S", "quadrupole_coupling_size_MHz": 6.75, "highest_NQR_line_MHz": 3.54}, "S2": {"Vzz_1e21_V_per_m2": -2.25, "asymmetry": 0.12, "isotope": "33S", "quadrupole_coupling_size_MHz": 3.78, "highest_NQR_line_MHz": 1.9}, "S3": {"Vzz_1e21_V_per_m2": -4.57, "asymmetry": 0.2, "isotope": "33S", "quadrupole_coupling_size_MHz": 7.67, "highest_NQR_line_MHz": 3.86}}}, "structure": {"cell": {"a": 7.528, "b": 3.493, "c": 8.966, "beta": 110.05}, "sites": [["Na", "2e", 0.2504, 0.25, 0.2753], ["Co", "2e", 0.0847, 0.25, 0.6042], ["Nb", "2e", 0.7007, 0.25, 0.1761], ["S", "2e", 0.0823, 0.25, 0.8517], ["S", "2e", 0.5597, 0.25, 0.8658], ["S", "2e", 0.7603, 0.25, 0.4595]], "relaxed_in": "r²SCAN", "starting_structure": "a calculated one from the Alexandria database"}, "ground_state": {"method": "r²SCAN", "program": "dft", "energy_above_hull_meV_per_atom": 31, "magnetic_order": "antiferromagnetic", "kind_of_order_is_decided_in_this_method": false}, "notes_on_the_results": {"notes": ["At Co, Nb, S1, S2 and S3, a coarser mesh of k-points may change the gradient by up to a quarter, or by 0.04 × 10²¹ V/m² where it is small.", "The remaining notes are on the crystal's structure and ground state.", "The magnetic order is undecided, since the lowest states are too close to rank with confidence.", "The ground state's bands, in r²SCAN, touch or overlap only slightly, and that functional can close a real gap."]}, "run_times": {"this_property": ["r²SCAN single point with electric field gradients, 2 runs (24 atoms, spin-polarised): 76 s (210 k-points) and 2.4 min (432 k-points) on 16 vCPUs (Intel Xeon)."]}}